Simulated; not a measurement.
{"formula": "SrAg6Sn6", "space_group": "Immm", "property": "Bader charges", "method": {"name": "r²SCAN, with Bader's analysis of the density", "program": "our DFT code", "known_error": "In our tests on over 100 crystals, our DFT code's and VASP's mean charges of an element differed by 0.01 e in the median, and by about 0.3 e at most, in perchlorates, where our DFT code's match a calculation with all the electrons."}, "notes": ["Sites are numbered by element in the order of the structure's list, and are given only where an element's atoms differ by 0.05 e or more.", "A Bader charge is not an oxidation state: in a salt it's usually smaller, and in an alloy it also counts how the atoms share the space.", "Our own script averages the atoms' charges, and gives any maximum of the density on a bond between two like atoms of a non-metal or metalloid to those atoms.", "Electrons between the atoms, as in an electride, count as an atom's unless the density has a maximum there.", "The values leave out spin–orbit coupling.", "The remaining notes are on the crystal's structure and ground state.", "r²SCAN puts grey tin, the reference for Sn, about 0.1 eV per atom too far below white tin, the metal (against the real difference in Mehl et al., arXiv:2010.07168). So a metal's formation energy can be about 0.1 eV too high for each Sn atom, as our fit to measured intermetallics also finds, with a wide scatter. That changes its energy above the hull only where elemental Sn is a competing phase."], "structure": {"cell": {"a": 5.981, "b": 9.635, "c": 10.196}, "sites": [["Sr", "2a", 0, 0, 0], ["Ag", "4h", 0, 0.2563, 0.5], ["Ag", "8k", 0.25, 0.25, 0.25], ["Sn", "4g", 0, 0.3482, 0], ["Sn", "4i", 0, 0, 0.3416], ["Sn", "4j", 0.5, 0, 0.1731]], "relaxed_in": "r²SCAN", "starting_structure": "a calculated one from the Alexandria database"}, "values": {"mean_charges_e": {"Sr": 1.35, "Ag": -0.21, "Sn": -0.01}, "charges_of_unlike_sites_e": {"Sn1": -0.05, "Sn2": 0.11, "Sn3": -0.1}, "mean_basin_volumes_Å3": {"Sr": 19.8, "Ag": 20.0, "Sn": 25.7}}, "ground_state": {"method": "r²SCAN", "program": "our DFT code", "energy_above_hull_meV_per_atom": 71, "magnetic_order": "none"}, "run_times": {"this_property": ["Our DFT code, r²SCAN single point with Bader charges (13 atoms, 320 k-points): 15 s on 16 vCPUs (AMD EPYC)."]}}